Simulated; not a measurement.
{"material": "amorphous Fe₇₃B₁₄Sc₁₃", "nominal_atomic_percent": {"B": 14.0, "Fe": 73.0, "Sc": 13.0}, "how_its_cells_were_made": "The learned potential PET-OMat-S 1.0 cooled 4 melts of about 100 atoms (starting temperature 2700 to 2800 K) at 74 to 78 K/ps, with its pressure corrected to DFT's, to 45% of their starting temperature, and then to 300 K in a few ps. VASP, in r²SCAN at one k-point, with collinear spin from a ferromagnetic start, then relaxed each glass's atoms and volume at 0 K. So fast a quench leaves more disorder than a real glass has, and the composition may really crystallise or unmix.", "cell": "Number 1 of 4. One cell's values scatter about the glass's.", "atoms_in_the_cell": {"B": 13, "Fe": 71, "Sc": 13}, "structure": {"method": "A learned potential's quench, relaxed in r²SCAN by VASP.", "cubic_cell_side_angstrom": 10.66, "positions_angstrom": {"B": [[5.87, 10.44, 1.39], [5.21, 5.58, 2.64], [10.25, 0.29, 0.37], [7.8, 7.76, 10.1], [9.51, 3.14, 4.21], [9.48, 2.53, 8.96], [10.48, 1.32, 8.02], [8.48, 3.62, 9.99], [6.14, 9.46, 7.38], [6.19, 6.59, 1.51], [0.56, 8.07, 7.4], [7.25, 10.36, 4.34], [2.75, 7.29, 5.15]], "Fe": [[5.4, 1.35, 0.14], [0.79, 6.43, 5.61], [6.61, 3.08, 6.82], [6.6, 1.04, 2.84], [2.84, 8.53, 9.77], [8.46, 7.02, 1.55], [1.14, 10.52, 3.67], [2.94, 5.16, 5.14], [10.47, 8.27, 3.47], [8.14, 8.77, 3.28], [6.8, 6.76, 3.8], [10.25, 5.92, 7.62], [9.42, 6.43, 9.96], [9.16, 4.64, 1.04], [2.53, 2.86, 6.14], [9.13, 9.1, 0.39], [6.78, 8.64, 1.22], [1.87, 4.92, 7.39], [2.34, 0.53, 5.55], [2.54, 7.22, 7.23], [1.23, 1.09, 1.49], [4.35, 4.18, 7.05], [0.73, 1.73, 9.83], [7.24, 7.55, 7.99], [9.14, 4.03, 6.07], [3.31, 4.65, 2.81], [6.59, 0.47, 6.13], [4.72, 8.32, 8.27], [5.15, 4.89, 0.6], [4.7, 9.62, 10.6], [2.8, 0.41, 10.14], [8.23, 4.49, 8.19], [7.76, 0.5, 0.7], [2.32, 2.32, 3.7], [0.1, 1.66, 5.39], [5.4, 3.26, 2.52], [5.86, 5.62, 8.34], [0.94, 7.2, 9.31], [7.33, 1.84, 9.1], [8.09, 1.68, 4.79], [8.38, 2.89, 2.53], [1.66, 6.51, 3.38], [4.42, 7.1, 3.99], [9.47, 8.43, 8.67], [2.66, 8.71, 3.54], [6.9, 9.63, 9.41], [5.69, 9.34, 3.28], [7.16, 4.95, 2.24], [9.18, 0.33, 9.27], [1.81, 1.14, 7.75], [0.32, 6.35, 1.27], [6.94, 3.07, 0.63], [8.13, 9.94, 7.36], [4.86, 6.63, 6.34], [7.28, 5.48, 10.33], [7.14, 5.69, 6.2], [5.68, 7.31, 10.2], [2.79, 3.09, 8.68], [5.22, 4.78, 4.65], [0.29, 3.21, 7.48], [9.26, 10.19, 5.12], [1.22, 8.81, 5.49], [2.36, 9.52, 7.64], [8.72, 1.76, 7.06], [5.43, 3.45, 9.24], [10.59, 10.14, 7.07], [6.72, 8.57, 5.53], [7.34, 3.9, 4.43], [0.7, 9.87, 9.43], [0.71, 4.06, 5.07], [9.43, 2.23, 0.43]], "Sc": [[9.44, 5.64, 3.7], [9.52, 0.49, 2.7], [0.45, 4.36, 9.85], [4.23, 9.36, 5.68], [4.64, 0.88, 8.05], [4.89, 2.04, 4.87], [1.13, 9.06, 1.26], [3.18, 2.9, 0.69], [9.15, 7.73, 5.94], [3.68, 0.29, 2.35], [3.77, 7.34, 1.48], [3.37, 5.76, 9.47], [0.51, 3.56, 2.35]]}}, "density": {"method": "The volume that VASP's r²SCAN gave after the learned potential's quench.", "known_error": "Against 31 measured amorphous metals it was 3% high on average, and its root-mean-square error in a change was 9%.", "g_per_cm3": 6.43}}